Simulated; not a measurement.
{"formula": "Ca3VN3", "space_group": "Cmcm", "property": "point defect", "of": {"defect": "S on N's site", "site": ["N", "8g", 0.1928, 0.6241, 0.25]}, "method": {"name": "r²SCAN supercell at one k-point, searched from several starting structures in PBEsol, relaxed in VASP, given its energies by single points in our DFT code, corrected for its size, and set against HSE06's band edges", "program": "VASP 6.6.1 for the supercells' structures, with our DFT code for their energies, our DFT code for the band edges and the permittivity, and pydefect 0.10.1 for the correction", "known_error": "Twenty donors' levels were 0.15 eV from measured ones on average, but the seven deeper than 0.1 eV were 0.4 off and the worst 1.4; formation energies were 0.5 eV off for Schottky and Frenkel pairs, nearly all in halides, and a like calculation of neutral oxygen vacancies was 0.8 eV off. All those tests but the oxygen vacancies' had VASP's energies for the supercells, and not our DFT code's. The cells weren't relaxed again in our DFT code, which would usually change the energies only slightly. A capture's relaxation and emission peak are more sensitive to that."}, "notes": ["Only the nearest neighbours are listed, so longer bonds may be left out."], "caution": "Some of these results are doubtful; see the notes after them.", "structure": {"cell": {"a": 8.49, "b": 10.329, "c": 5.053}, "sites": [["Ca", "4c", 0, 0.1083, 0.25], ["Ca", "8g", 0.2138, 0.3848, 0.25], ["V", "4c", 0, 0.6973, 0.25], ["N", "4c", 0, 0.8728, 0.25], ["N", "8g", 0.1928, 0.6241, 0.25]], "relaxed_in": "r²SCAN", "starting_structure": "a measured one from the Crystallography Open Database"}, "values": {"host_band_gap_eV": 1.88, "stable_charges": [1, 0], "transition_levels": [{"charges": "+1/0", "above_valence_band_eV": 1.01, "below_conduction_band_eV": 0.87}], "formation_energy_with_fermi_level_at_valence_band_top_eV": {"+1": 0.82, "0": 1.84, "-1": 3.75}, "formation_energy_with_fermi_level_in_mid_gap_eV": 1.77, "growth_for_these_energies": {"favours_the_defect": "most", "chemical_potentials_from_elements_at_0_K_eV": {"S": -4.92, "N": -2.88}, "in_equilibrium_with": ["elemental Ca", "solid V₂N from the Materials Project", "solid CaS from the Materials Project"]}, "unpaired_electrons": {"+1": 0, "0": 1}, "capture_of_a_carrier": {"charge_before": 0, "captures": "hole", "zero_phonon_line_eV": 1.01, "relaxation_energy_eV": 0.36, "mean_phonon_energy_meV": 63, "huang_rhys_factor": 5.8, "classical_barrier_to_nonradiative_capture_eV": 0.29, "emission_peak_if_radiative_eV": 0.65, "emission_width_at_300_K_eV": 0.39}}, "ground_state": {"method": "r²SCAN", "program": "our DFT code", "energy_above_hull_meV_per_atom": 0, "magnetic_order": "none"}, "notes_on_the_results": {"notes": ["Charges from +1 to −1 were calculated, in a supercell of 56 atoms whose images lie 9.9 Å apart. There, at one mean-value k-point, away from Γ, VASP relaxed ten defect structures with PBEsol, and then, with r²SCAN, the best at each charge that the defect held. A relaxation stops, often at its first step in the second functional, once it is predicted to gain under 4 meV more in the first or 8 meV in the second, and that gain is counted. One that runs out of steps may have up to 50 meV left. The size correction (after Kumagai and Oba) uses a static permittivity of 14 to 20 by axis. Of two sites it is on the one that is lowest at a charge of +1, by 0.99 eV in PBEsol. Its other charges were started only there, and on another site its levels may differ.", "Aligned by the mean electrostatic potential, HSE06's valence-band top lies 0.51 eV below r²SCAN's, and its conduction-band bottom 0.31 eV above r²SCAN's, whose gap is 1.06 eV with the supercell's settings. Unless it is said below, a deep level stays put while those edges move, so its depth changes by that edge's shift.", "The formation energies and levels are from single points in our DFT code with r²SCAN, at the same k-point, on the structures that VASP relaxed: the perfect cell's and the defect's at charges of +1, 0 and −1. The elements' energies are our DFT code's too, as the chemical potentials are. The structures, the spins, the orbitals that decide which states count and the relaxation that follows a capture are VASP's. So are r²SCAN's own gap and band edges above.", "No negative state was found to be stable in the gap (though the crossing (0/−1) lies only 0.03 eV inside the conduction band).", "At a charge of +1, it has 1 V at 2.19 Å, where N had 1 V at 1.80 Å. At a charge of 0, with one unpaired electron and 75% of the atoms' spin on one V, it has 1 V at 2.26 Å and 4 Ca at 2.65 Å, where N had 1 V at 1.80 Å and 4 Ca at 2.48 to 2.61 Å.", "At a charge of 0 the defect can capture a hole from the valence-band top, which frees 1.01 eV. The atoms then move, by 0.9 amu^½ Å in mass-weighted distance, and give 0.36 eV to phonons, so the emission peaks at 0.65 eV. Of that relaxation, 0.15 eV is the correction for the cell's size, mostly for the ions' polarisation beyond it. The motion and its forces are only those within the cell. By the forces that set off that motion, the phonons' mean energy is 63 meV, and so the Huang–Rhys factor is 5.8. That makes the band 0.35 eV wide at half its height in the cold, and 0.39 eV at 300 K. The two states' parabolas cross 0.29 eV up, which is the classical barrier to capture without light. Any error in HSE06's gap passes into these energies. Stiff modes rule the phonons' mean energy, so the Huang–Rhys factor is a lower bound. In our tests in GaN, this method's emission peaks were 0.15 to 0.9 eV too low.", "N₂ is taken as no richer than at 1000 K and 1 bar, and all else is at 0 K. The supercell's shape and volume were held, and the strain around this S reaches its images, so the formation energies may be too high or too low.", "The remaining notes are on the crystal's structure and ground state.", "At its size, the gap in r²SCAN is typically 20 to 40% too narrow, by our tests, and can be under half the real one."]}, "run_times": {"this_property": ["Our DFT code, r²SCAN single point, 5 runs: from 7 s (14 atoms, 48 k-points) to 99 s (56 atoms, 1 k-point, spin-polarised) on 4 vCPUs, summing to 3.7 min.", "Our DFT code, HSE06 single point with band energies (14 atoms, 64 k-points, bands at 2 k-points): 77 s on 16 vCPUs (AMD EPYC).", "Our DFT code, r²SCAN single point with band energies (14 atoms, 90 k-points, bands at 4 k-points): 14 s on 4 vCPUs (AMD EPYC).", "Our DFT code, r²SCAN DFPT Γ-point phonons, permittivity and Born charges with their ground state (14 atoms, 90 k-points, 432-point k-mesh for the density and further k-points of its own for the field's response): 1.8 min on 16 vCPUs (AMD EPYC).", "pydefect, finite-size charge corrections, 12 runs: 2 s each on 4 vCPUs, summing to 24 s.", "Its runs, timed or not, include those on the perfect crystal, and any on an element, but not those behind its hull of competing phases."]}}